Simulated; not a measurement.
{"formula": "(XeF2)(IF5)", "space_group": "I4/m", "property": "effective masses", "method": {"name": "r²SCAN+rVV10 without spin–orbit coupling or phonons, as the bare bands' conductivity masses, averaged over each edge's carriers at 300 K", "program": "The DFT code and BoltzTraP2 26.3.1"}, "notes": ["A carrier's mass is the harmonic mean over directions.", "The distance to the next band is the least at one k-point, among the states within 0.1 eV of the edge.", "Spin–orbit coupling on its heavy atoms can change the masses markedly.", "Values are capped at 50 mₑ. A heavier mass is only rough, and the interpolation's noise can make it far too light.", "Coordinates of k are in the reciprocal axes of the conventional cell.", "The remaining notes are on the crystal's structure and ground state.", "In a crystal of molecules, the gap in r²SCAN+rVV10 was typically 35 to 45% narrower than by G₀W₀ in our tests."], "structure": {"cell": {"a": 7.468, "c": 10.64}, "sites": [["Xe", "4c", 0, 0.5, 0], ["I", "4e", 0, 0, 0.2082], ["F", "4e", 0, 0, 0.3817], ["F", "8h", 0.1033, 0.2488, 0], ["F", "16i", 0.0643, 0.7573, 0.2387]], "relaxed_in": "r²SCAN+rVV10", "starting_structure": "a measured one from the Crystallography Open Database"}, "values": {"electron_mass_mₑ": 4.0, "electron_masses_by_direction_mₑ": {"in the ab plane": 2.7, "along c": "over 50"}, "electron_density_of_states_mass_mₑ": 7.1, "effective_density_of_conduction_states_at_300_K_per_cm3": 4.8e+20, "conduction_bottom_at": "zone-boundary point k = (0.5, 0.5, 0)", "distance_to_the_next_conduction_band_eV": 0.3, "hole_mass_mₑ": 3.1, "hole_masses_by_direction_mₑ": {"in the ab plane": 3.0, "along c": 3.1}, "hole_density_of_states_mass_mₑ": 2.8, "effective_density_of_valence_states_at_300_K_per_cm3": 1.2e+20, "valence_top_at": "Γ", "distance_to_the_next_valence_band_eV": 0.19}, "ground_state": {"method": "r²SCAN+rVV10", "program": "dft", "energy_above_hull_meV_per_atom": 0, "magnetic_order": "none"}, "notes_on_the_results": {"notes": ["Electrons, whose edge lies at the zone-boundary point k = (0.5, 0.5, 0): 2.72 mₑ in the ab plane and 87 along c, with a harmonic mean of 4.01. Their density-of-states mass, with all bands and valleys, is 7.10 mₑ. At the edge's own wavevector, the next band lies 0.61 eV higher. Among the states within 0.1 eV of the edge, that vertical distance falls to about 0.30 eV.", "The remaining notes are on the crystal's structure and ground state.", "Its volume ends 7% smaller than in the measured structure from which it began. The calculation leaves out thermal and zero-point expansion."], "on_the_method": {"known_error": "We have no test on crystals of molecules or on bands as narrow as its electrons' and holes', whose masses depend strongly on the functional, and whose real carriers often hop as small polarons."}}, "run_times": {"this_property": ["r²SCAN+rVV10 single point with band energies, 5 runs (18 atoms, 3×3×3 k-mesh): from 4 s (bands at 34 k-points) to 34 s (bands at 320 k-points) on 16 vCPUs, summing to 90 s.", "BoltzTraP2, band interpolation and Boltzmann transport (18 atoms, 7 bands, 462 irreducible k-points): 6 s on 4 vCPUs (Intel Xeon).", "Together these used 24 vCPU-minutes."]}}